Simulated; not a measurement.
{"formula": "CsCdAuS2", "space_group": "Cmme", "property": "relaxed structure and ground state", "method": {"name": "vdW-DF3-opt2", "program": "VASP 6.6.1", "in_general": "The crystal is relaxed with density functional theory in VASP, a plane-wave PAW code, using vdW-DF3-opt2, a nonlocal van der Waals functional, with spin. DFT starts from a learned potential's guess (PET-MAD or PET-OMat) where that lies near the starting structure, and from the starting structure too where the guess goes far. A few collinear magnetic orders are tried wherever a moment survives, and the relaxation keeps the starting symmetry unless such an order lowers it. All this is at 0 K, for perfectly ordered crystals, without zero-point energy, spin–orbit coupling or a Hubbard U. VASP gives the energies, forces and stresses, and our own optimiser moves the atoms and the cell, with the stress corrected for the finite cutoff."}, "values": {"volume_Å3_per_atom": 27.67, "density_g_per_cm3": 6.08, "formation_energy_eV_per_atom": -0.775, "band_gap_eV": 2.06, "least_direct_gap_eV": 2.3, "magnetic_order": "none"}, "structure": {"cell": {"a": 6.554, "b": 13.809, "c": 6.114}, "sites": [["Cs", "4g", 0, 0.25, 0.2697], ["Cd", "4a", 0.25, 0, 0], ["Au", "4d", 0, 0, 0.5], ["S", "8m", 0, 0.1112, 0.7873]], "relaxed_in": "vdW-DF3-opt2", "starting_structure": "a measured one from the Crystallography Open Database", "before_relaxation": {"space_group": "Cmme", "cell": {"a": 6.583, "b": 14.055, "c": 6.037}, "sites": [["Cs", "4g", 0, 0.25, 0.2719], ["Cd", "4a", 0.25, 0, 0], ["Au", "4d", 0, 0, 0.5], ["S", "8m", 0, 0.1087, 0.7881]]}}, "measured": ["Measured at an unlisted temperature: a = 6.583 Å, b = 14.055 Å and c = 6.037 Å (Chemistry - A European Journal, 1998; COD 1510375). The relaxed volume is 0.9% smaller. In the measured cell, the relaxed fractional coordinates put every atom within 0.04 Å of its measured place."], "notes_on_the_results": {"notes": ["Relaxed CsCdAuS₂: space group Cmme, 10 atoms in the primitive cell, 27.67 Å³ per atom, 6.08 g/cm³", "Neighbours: Cs has 8 S (2 at 3.52, 2 at 3.70 and 4 at 3.81 Å) and 2 Au at 3.73 Å [CsS₈ cube]. Cd has 4 S at 2.60 Å [CdS₄ tetrahedron, angles 102 to 120°]. Au has 2 S at 2.33 Å (180° apart). S has 1 Au at 2.33 Å, 2 Cd at 2.60 Å and 4 Cs (1 at 3.52, 1 at 3.70 and 2 at 3.81 Å). The shortest Cd–Cd distance is 3.28 Å, Au–Au 3.28 Å and Cd–Au 3.47 Å.", "Formation energy: −0.775 eV per atom, from bcc Cs (space group Im-3m), hcp Cd (space group P6_3/mmc), fcc Au (space group Fm-3m) and orthorhombic S₈ (space group Fddd).", "Magnetism: no moments survive from a start with parallel spins.", "Band gap (vdW-DF3-opt2): 2.06 eV, indirect, from the zone-boundary point k = (0, 0, 0.5) to a point near k = (0, 0, 0.07). The least direct gap is 2.30 eV, at a point near k = (0, 0, 0.14). Here k is in the reciprocal axes of the conventional cell."]}, "run_times": {"this_calculation": ["VASP, vdW-DF3-opt2 single point, 2 runs (10 atoms): 50 s (16 k-points, spin-polarised, light settings) and 2.2 min (96 k-points) on 16 vCPUs (Intel Xeon).", "The learned potential PET-OMat, finite-difference Hessian to precondition DFT's relaxation (10 atoms): 7 s on 4 vCPUs (Intel Xeon).", "VASP, vdW-DF3-opt2 relaxation (10 atoms, 16 k-points, 4 steps): 1.7 min on 16 vCPUs (AMD EPYC).", "VASP, vdW-DF3-opt2 single point with band energies (10 atoms, 36 k-points, bands at 99 k-points): 3.1 min on 16 vCPUs (Intel Xeon).", "Together these used 2.1 vCPU-hours."]}}